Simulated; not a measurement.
{"formula": "CdAsP", "space_group": "I2_12_12_1", "property": "point defect", "of": {"defect": "Si on P's site"}, "method": {"name": "r²SCAN supercell at one k-point, searched from several starting structures in PBEsol, corrected for its size, and set against HSE06's band edges", "program": "VASP 6.6.1, with our DFT code for the band edges and the permittivity, and pydefect 0.10.1 for the correction", "known_error": "Twenty-four acceptors' levels were 0.26 eV from measured ones on average, and mostly too deep; formation energies were 0.5 eV off for Schottky and Frenkel pairs, nearly all in halides, and a like calculation of neutral oxygen vacancies was 0.8 eV off."}, "notes": ["Charges from +3 to −1 were calculated, in a supercell of 48 atoms whose images lie 11.2 Å apart. There, at one mean-value k-point, away from Γ, VASP relaxed 16 defect structures with PBEsol, and then, with r²SCAN, the best at each charge that the defect held. A relaxation stops, often at its first step in the second functional, once it is predicted to gain under 4 meV more in the first or 8 meV in the second, and that gain is counted. One that runs out of steps may have up to 50 meV left. The size correction (after Kumagai and Oba) uses a static permittivity of 13.0 to 17.0 by axis."], "caution": "Some of these results are doubtful; see the notes after them.", "structure": {"cell": {"a": 4.594, "b": 7.627, "c": 8.175}, "sites": [["Cd", "4a", 0.1351, 0, 0.25], ["As", "4b", 0.25, 0.5579, 0], ["P", "4c", 0, 0.25, 0.6711]], "relaxed_in": "r²SCAN", "starting_structure": "a calculated one from the Materials Project"}, "values": {"host_band_gap_eV": 1.15, "stable_charges": [1, -1], "transition_levels": [{"charges": "+1/-1", "above_valence_band_eV": 0.25, "below_conduction_band_eV": 0.9}], "formation_energy_with_fermi_level_at_valence_band_top_eV": {"+2": 1.85, "+1": 1.63, "0": 2.05, "-1": 2.13}, "formation_energy_with_fermi_level_in_mid_gap_eV": 1.56, "growth_for_these_energies": {"favours_the_defect": "most", "chemical_potentials_from_elements_at_0_K_eV": {"Si": -0.55, "P": -0.19}, "in_equilibrium_with": ["the phases into which the crystal would decompose, in its place", "solid CdAs₂ from the Materials Project", "solid CdP₂ from the Materials Project", "solid Cd₃As₂ from the Materials Project", "solid CdSiP₂ from the Materials Project"]}}, "ground_state": {"method": "r²SCAN", "program": "our DFT code", "energy_above_hull_meV_per_atom": 30, "magnetic_order": "none"}, "notes_on_the_results": {"notes": ["Aligned by the mean electrostatic potential, HSE06's valence-band top lies 0.20 eV below r²SCAN's, and its conduction-band bottom 0.12 eV above r²SCAN's, whose gap is 0.83 eV with the supercell's settings. Unless it is said below, a deep level stays put while those edges move, so its depth changes by that edge's shift.", "The level (+1/−1) takes more than one electron at once (negative U), and there the charge 0 lies 0.17 eV higher.", "At a charge of −1, it has 2 As at 2.38 Å and 2 Cd at 2.55 Å, where P had 2 As at 2.33 Å and 2 Cd at 2.62 Å. At a charge of +1, it has 2 As at 2.32 to 2.35 Å, 1 P at 2.45 Å and 1 Cd at 2.52 Å, where P had 2 As at 2.33 Å and 2 Cd at 2.62 Å (of which 1 Cd is now 3.69 Å away), and lies 0.9 Å off the site.", "These energies put the crystal 30 meV per atom above its competing phases of other formulas, which is within the functional's error, so it is taken as level with them, which narrows the chemical potentials' range or fixes them.", "These numbers aren't settled, and are only for information. With the Fermi level at the valence-band top, the formation energy came out at 1.84 eV at a charge of +3.", "At a charge of +2, where it isn't stable, the last carriers may be the band's own, which only so small a cell holds near the defect. Only the nearest neighbours are listed, so longer bonds may be left out.", "The remaining notes are on the crystal's structure and ground state.", "At its size, the gap in r²SCAN is typically 20 to 40% too narrow, by our tests, and can be under half the real one."]}, "run_times": {"this_property": ["Our DFT code, r²SCAN single point (6 atoms, 75 k-points): 4 s on 4 vCPUs (AMD EPYC 9R45).", "Our DFT code, HSE06 single point with band energies (6 atoms, 144 k-points, bands at 2 k-points): 67 s on 16 vCPUs (Intel Xeon).", "Our DFT code, r²SCAN single point with band energies (6 atoms, 144 k-points, bands at 4 k-points): 5 s on 4 vCPUs (AMD EPYC).", "Our DFT code, r²SCAN DFPT Γ-point phonons, permittivity and Born charges with their ground state (6 atoms, 160 k-points, 640-point k-mesh for the density and further k-points of its own for the field's response): 50 s on 16 vCPUs (AMD EPYC).", "pydefect, finite-size charge corrections, 17 runs: 2 to 3 s each on 4 vCPUs (AMD EPYC), summing to 42 s.", "Its runs, timed or not, include those on the perfect crystal, and any on an element, but not those behind its hull of competing phases."]}}